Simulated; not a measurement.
{"formula": "NdCoIn5", "space_group": "P4/mmm", "property": "magnetic ground state among collinear orders", "method": {"name": "r²SCAN", "program": "our DFT code", "known_error": "On metals of V to Ni other than oxides and halides in our tests, it told rightly whether a magnet has a net moment or is an antiferromagnet in 82 of 96, made strong magnets' net moments 14% too large on average, and gave moments to 13 of 22 that have no magnetic order. Its competing phases and elements may have used one too. Put on one zero, their energies agreed within 0.13 meV per atom in nine of ten, but about one magnetic run in fifty ended in another state."}, "notes": ["The moments are spins alone, and a site's is that within a sphere whose radius is about 0.4 of its atom's shortest bond.", "Nd is calculated as trivalent, with its 4f electrons held in the core, so their moment and levels are left out. Its PAW file is pslibrary's, regenerated with an added f projector that was set by agreement with VASP.", "r²SCAN puts the magnetic metals Cr, Fe and Co too low in energy beside many of their compounds, so one that has been made can seem unstable, most of all where that element is among its competing phases."], "caution": "Some of these results are doubtful; see the notes after them.", "structure": {"cell": {"a": 4.584, "c": 7.558}, "sites": [["Nd", "1a", 0, 0, 0], ["Co", "1b", 0, 0, 0.5], ["In", "1c", 0.5, 0.5, 0], ["In", "4i", 0, 0.5, 0.3112]], "relaxed_in": "r²SCAN", "starting_structure": "a calculated one from the Materials Project"}, "values": {"magnetic_order_without_4f_moments": "antiferromagnetic", "kind_of_order_is_decided_in_this_method": false, "net_moment_without_4f_moments_μB_per_formula_unit": 0.0, "site_moments_without_4f_moments_μB": {"Co": [0.37, -0.37]}, "list_of_orders": [{"order": "the ground state's order (spins opposed in all of the Co–Co pairs at 4.58 Å and none at 7.56 Å)", "energy_meV_per_magnetic_atom": -0.1}, {"order": "no moments", "energy_meV_per_magnetic_atom": 0}, {"order": "spins opposed in all of the Co–Co pairs at 4.58 Å and all at 7.56 Å", "energy_meV_per_magnetic_atom": 0.1}]}, "ground_state": {"method": "r²SCAN", "program": "our DFT code", "energy_above_hull_meV_per_atom": 4}, "notes_on_the_results": {"notes": ["By their coarse meshes of k-points, the list's energies can be several meV off.", "The magnetic order is undecided, since the lowest states are too close to rank with confidence. The values are for one of them. Spins are opposed in all of the Co–Co pairs at 4.58 Å and in none at 6.48 Å. The spins form alternating (110) layers, 3.2 Å apart. Only some starts reach its moments, and DFT often gives such a metal moments that the real one lacks, so this one's may not be real.", "This is the lowest state found from eight collinear starts. The list's distances and energies, per Co, are from rougher runs with fewer k-points, on the structure relaxed from parallel spins. With the full k-points, and relaxed only where that promised a gain, this state lies 0.4 meV per Co below the state without moments. Relaxing this order promised next to no gain, so its structure is the one to which the parallel start relaxed."]}}